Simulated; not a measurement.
{"formula": "BaFeCoAs2", "space_group": "I-4m2", "property": "magnetocrystalline anisotropy and orbital moments", "method": {"name": "r²SCAN with spin–orbit coupling, in the projected form, by second variation, summed by tetrahedra", "program": "dft", "known_error": "On 20 ferromagnetic metals in our tests, given their measured structures and orders, it had the measured easy direction for 16 and the anisotropy constant within a factor of two for 10, but another order can reverse its sign. r²SCAN has no unique form for spins that can tilt. On 60 random magnets with small cells, in the DFT code but with smearing, older PAW data and coarser k-meshes, the spin–orbit part in its multicollinear form, which we trust less, differed from the projected form's by a median of 21%, and had the other sign for 6. In the projected form, second variation came within 10% of self-consistent runs for 56 of the 58 of those that had both."}, "notes": ["The anisotropy is for 0 K, and includes the dipolar energy. We haven't tested the orbital moments against measurements.", "The remaining notes are on the crystal's structure and ground state.", "r²SCAN puts the magnetic metals Cr, Fe and Co too low in energy beside many of their compounds, so one that has been made can seem unstable, most of all where that element is among its competing phases.", "r²SCAN can give a metal moments that are too large, or that the real one lacks, and can choose the wrong order."], "caution": "The crystal's structure or ground state is in some doubt; see the notes after the results.", "values": {"anisotropy_constant_MJ_per_m3": 0.49, "anisotropy_energy_meV_per_magnetic_atom": 0.16, "easy_axis": "[1 −1 0]", "hard_axis": "[110]", "direction_is_clear_of_the_k_point_error": true, "orbital_moments_μB": {"spins along [1 −1 0]": {"Fe": 0.077, "Co": 0.089}, "spins along c": {"Fe": 0.061, "Co": 0.11}}}, "structure": {"cell": {"a": 3.998, "c": 12.99}, "sites": [["Ba", "2a", 0, 0, 0], ["Fe", "2c", 0, 0.5, 0.25], ["Co", "2d", 0, 0.5, 0.75], ["As", "4e", 0, 0, 0.3522]], "relaxed_in": "r²SCAN", "starting_structure": "a calculated one from the Alexandria database"}, "ground_state": {"method": "r²SCAN", "program": "dft", "energy_above_hull_meV_per_atom": 48, "magnetic_order": "antiferromagnetic"}, "notes_on_the_results": {"notes": ["In the calculated order, spins are opposed in half of the Co–Fe pairs at 2.83 Å and in all of the Co–Co pairs at 4.00 Å. The real crystal's pattern can be another.", "Spin–orbit coupling is added to the collinear state by second variation. In r²SCAN the spin moments within atomic spheres are Fe ±2.90, Co ±1.63 μB. The magnetic atoms are taken to be those of Fe and Co.", "The easiest direction is [1 −1 0]. Spins along c cost 0.160 meV per magnetic atom more, and along [110], the hardest, 0.178. The barrier between the first two is K = 0.49 MJ/m³, to within about 0.02 from the k-points and how they are summed. The order has less symmetry than the crystal, and this is for the domain whose spins are reversed by the shortest step along [1 −1 1] and kept by that along [111].", "In meV per magnetic atom, the energy along c less that along [1 −1 0] is made of +0.150 from spin–orbit coupling in second variation with smearing, −0.013 from removing the smearing and +0.022 from the dipolar fields between the atoms (without a sample's shape). Half the change in each element's spin–orbit energy is Ba +0.021, Fe +0.090, Co −0.047, As +0.085. That splits what two elements cause together equally between them, and would add up to the first part if second order were exact.", "Orbital moments are means over a site's atoms, projected on orthogonalised (Löwdin) atomic orbitals, in second variation, and positive where parallel to the atom's spin.", "The dipolar part is summed over the spin density of the run without spin–orbit coupling. It leaves out each atom's field on itself, taking an atom to be all the points that lie nearest to it. With touching spheres as the atoms, it would be +0.021 meV per magnetic atom, in place of +0.022.", "In its projected form, r²SCAN sees the spin density only along the direction that is being tested, so a tilt of the spins away from that direction has no exchange field.", "By the DFT code's own check, the state without spin–orbit coupling may be unstable. No lower one was sought, and it could have another anisotropy.", "The finest k-mesh has 2,048 points. The directions' energies are summed on it by tetrahedra, which have no smearing but converge more slowly with the k-mesh. The density, the spin and orbital moments and the elements' shares have a Gaussian smearing of 0.1 eV. The PAW data and the cutoff, of 561 eV, are the defaults of the DFT code.", "The remaining notes are on the crystal's structure and ground state.", "In its magnetic order, a distortion strains the crystal by up to 1.2%, which is averaged out in the structure that is given."]}, "run_times": {"this_property": ["r²SCAN single point (10 atoms, 256 k-points, spin-polarised): 36 s on 8 vCPUs (Intel Xeon).", "NumPy and SciPy, dipolar sum over the spin density: 5 s on 8 vCPUs (Intel Xeon).", "r²SCAN single point with force-theorem magnetic anisotropy, continued from the converged state, 2 runs (10 atoms, 256 k-points, spin-polarised): 2.5 min and 10 min (2,048-point k-mesh for the non-self-consistent bands) on 8 vCPUs (Intel Xeon).", "Together these used 1.8 vCPU-hours."]}}